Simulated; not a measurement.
{"molecule": "HfCl(NH3)", "what": "How amminechlorohafnium ionises, takes up an electron and breaks into ions, in the gas", "formula": "H3ClHfN", "ligands": {"NH3": "ammine"}, "about": "Each species is calculated as one molecule in vacuum, in its lowest form found. Molecules are chosen to fill series, and some have never been made.", "series": ["The ions of MCl(NH3), in the gas", "The ions of HfClₙ(NH3), in the gas", "Ions by the loss of Cl from MCl(NH3), in the gas", "Ions by the loss of Cl from HfClₙ(NH3), in the gas", "Ions by the loss of NH3 from MCl(NH3), in the gas", "Ions by the loss of NH3 from HfClₙ(NH3), in the gas"], "method": {"program": "PySCF 2.15.1, with density fitting. Our own code converges most of its orbitals, by direct minimisation, moves the atoms, and does some of its sums in a faster order.", "structures": "Relaxed in ωB97X-D3(BJ) and def2-TZVP (def2-SVP on C and H past 12 atoms), with core potentials beyond Kr, and with diffuse s and p functions for an anion. Differences of its forces gave the harmonic vibrations. Hirshfeld's charges and spins rest on spherical, spin-restricted Hartree–Fock atoms in their ground configurations, with fractional fillings.", "search": "A neutral's shapes, conformers and spins were searched with the learned potential OrbMol-v2, and then with DFT. Each ion was relaxed in its likely spins, first in def2-SVP, from the neutral's structure, from forms that the potential proposed and, with up to 8 atoms, from stretched and bent ones. It's the lowest form that any start reached, even if its bonds changed. Other isomers weren't searched for, and may lie lower.", "energies": "Differences of single points on those structures, with all electrons and scalar relativity (X2C), in x2c-TZVPPall with diffuse s, p and d functions (on H, x2c-TZVPall with a diffuse s). Each electronic state is the lowest found in ωB97X-D3(BJ), and the other methods start from it. Open shells are unrestricted, and so is a singlet where that was found to lower it. The main method is ωB97M-V, whose VV10 term is added after convergence, and B2GP-PLYP is a double hybrid. Each species has the spin that is lowest in ωB97M-V, unless all three other functionals put another lower. PBE0, and r²SCAN more so, tend to spread a hole or an extra electron too widely, which makes such ions too stable. An anion counts only if it holds its electron, in ωB97M-V and at its own structure, since the energy of one that doesn't depends on the basis.", "CCSD(T)": "On BHandHLYP's determinant of the same state, in x2c-QZVPPall with diffuse s to f functions (on H, x2c-TZVPPall with diffuse s and p). The empty orbitals are cut to the natural ones with fillings over about 10⁻⁴, and MP2 adds the rest. The valence is correlated, with the outer core of groups 1 to 12 and the filled d shell of groups 13 and 14. It isn't extrapolated to a complete basis.", "shared_terms": "Every method's value includes the same spin–orbit shift, from two-component X2C with Boettger's screening, in a split-valence basis, with 30% exact and 70% non-collinear Slater exchange, whose spin part is scaled where a transition metal's spin would otherwise change. In tests that scaling itself lowered a state by up to 0.14 eV (2% of an ionisation energy), and which states had it isn't recorded. The shift can also miss much of a degenerate level's lowering, which matters most in small radicals of heavy metals. Adiabatic values and thresholds are for 0 K, with the same unscaled zero-point energies. Vertical ones have none. An affinity is positive where the anion lies below the neutral.", "neutrals_whose_search_was_refined_in_PBE0-D3(BJ)_in_dft": ["HfCl", "NH3"]}, "checks_against_measurements": ["On 24 measured vertical ionisation energies of transition metals' compounds (d⁰ and d¹⁰ halides and oxides, metallocenes and two carbonyls), ωB97M-V is off by a mean of 0.22 eV (2.3%), which passes the limit of 5% that was set beforehand, as do its trends. It had no case like this one, so this counts as unchecked.", "On 23 measured adiabatic ionisation energies of transition metals' compounds (small oxides, carbonyls, Cp compounds and three monofluorides), ωB97M-V is off by a mean of 0.22 eV (2.9%), which passes the limit of 5% that was set beforehand, as do its trends. It had no case like this one, so this counts as unchecked.", "On 36 measured adiabatic electron affinities of transition metals' compounds (mostly oxides and carbonyls, with only two halides), ωB97M-V is off by a mean of 0.20 eV (9.8%), which passes the limit of 12% that was set beforehand, as do its trends. It had no case like this one, so this counts as unchecked.", "On 14 measured vertical detachment energies (two thirds of them of metal halides' closed-shell anions), ωB97M-V is off by a mean of 0.13 eV (2.7%), but that is too few to judge. It gave no value for 1 more. Its mean signed error is -2.0%, and its largest is 0.22 eV. Its differences between related molecules are 17% off, and 5 of the 5 that are clearly not zero have the right sign. The other methods' mean errors are PBE0-D3(BJ) 11.1% on 14, r²SCAN-D4 15.0% on 14, B2GP-PLYP-D3(BJ) 5.4% on 14, CCSD(T) 1.2% on 14.", "On 16 measured thresholds of dissociative ionisation (of halomethanes, three hydrides and three carbonyls), ωB97M-V is off by a mean of 0.25 eV (2.1%), which passes the limit of 3% that was set beforehand, as do its trends. It had no case like this one, so this counts as unchecked.", "Vertical affinities and the other thresholds have no check of their own."], "check_of_the_search": "120 of these molecules, of up to 25 atoms, were drawn at random and calculated again from other starts, with twice the search. Of 63 main-group ones, 59 kept their ionisation energies and adiabatic affinity within 0.05 eV (about 0.5% of an ionisation energy), and in 1 a value changed by over 0.2 eV or only one search found the ion. Of 57 with a transition metal, 54 kept their ionisation energies and adiabatic affinity within 0.05 eV (about 0.5% of an ionisation energy), and in none a value changed by over 0.2 eV or only one search found the ion.", "check_in_a_second_code": "Psi4 1.11 repeated ωB97M-V's single points for 56 small molecules drawn at random, from its own first guess and with no search for the electronic state. Of 99 adiabatic ionisation energies and affinities, 88 agree within 0.02 eV (about 0.2% of an ionisation energy, or 1% of an affinity), and 9 differ by over 0.1 eV. In 8 of those Psi4's total energies are the higher, as they would be if it stopped in a higher state. The median difference is 0.3 meV. ", "doubts": ["Some of these results are doubtful; see the notes after them."], "ionisation": {"vertical_ionisation_energy": {"eV": {"ωB97M-V": 5.87, "PBE0-D3(BJ)": 5.89, "r²SCAN-D4": 5.84, "B2GP-PLYP-D3(BJ)": 5.94, "CCSD(T)": 5.97}, "agreement": "They agree on its sign, and span 0.13 eV (2% of ωB97M-V's).", "of_which_eV": {"spin–orbit": 0.06}}, "adiabatic_ionisation_energy": {"eV": {"ωB97M-V": 5.8, "PBE0-D3(BJ)": 5.8, "r²SCAN-D4": 5.75, "B2GP-PLYP-D3(BJ)": 5.88, "CCSD(T)": 5.91}, "agreement": "They agree on its sign, and span 0.16 eV (3% of ωB97M-V's).", "of_which_eV": {"zero-point": 0.03, "spin–orbit": 0.06}}, "the_ion's_relaxation_from_the_neutral's_structure_in_ωB97M-V_eV": -0.1, "the_orbital_that_is_emptied_in_ωB97M-V": {"percent_on": {"Hf 5d": 86, "Hf 6s": 6, "beyond the free atoms' filled and partly filled shells": 8}, "rms_radius_Å": 1.5, "note": "One of the two states is a broken-symmetry singlet, which can make this orbital too local.", "without_that_electron_it_is_a": "singlet"}}, "attachment": {"vertical_electron_affinity": {"eV": {"ωB97M-V": 0.03, "PBE0-D3(BJ)": 0.23, "r²SCAN-D4": 0.25, "B2GP-PLYP-D3(BJ)": 0.13}, "of_which_eV": {"spin–orbit": -0.09}}, "anion's_vertical_detachment_energy": {"eV": {"ωB97M-V": 0.09, "r²SCAN-D4": 0.3, "CCSD(T)": 0.25}, "of_which_eV": {"spin–orbit": -0.09}}, "the_extra_electron's_orbital_in_the_relaxed_anion_in_ωB97M-V": {"percent_on": {"H 1s": 13, "N 2s": 6, "Hf 5d": 6, "beyond the free atoms' filled and partly filled shells": 74}, "rms_radius_Å": 3.8, "without_that_electron_it_is_a": "doublet"}}, "breaking": {"a_threshold_is": "The least energy that an electron has to bring, for two parts at rest in their lowest forms. An ion can appear later than that, since no barrier or rate of breaking is calculated, and attachment happens only at the molecule's resonances, which aren't calculated either. A negative threshold means that the step gives out energy. To break a bond into neutrals or an ion pair, an electron usually has to excite the molecule first, which can take several eV more than the energy given. Only the breaks that are listed were calculated, and another, such as one within a ligand or the loss of H2 or HX, may need less.", "breaks": [{"parts": [{"species": "Hf(NH3)", "name": "amminehafnium", "spins": {"Hf(NH3)": "triplet", "Hf(NH3)⁺": "doublet"}, "in_ωB97M-V_eV": {"adiabatic ionisation energy": 5.19}, "notes": ["The lowest form found of Hf(NH3)⁻ doesn't hold its electron in ωB97M-V."]}, {"species": "Cl", "name": "chlorine atom", "spins": {"Cl": "doublet", "Cl⁺": "triplet", "Cl⁻": "singlet"}, "in_ωB97M-V_eV": {"adiabatic ionisation energy": 12.99, "adiabatic electron affinity": 3.59}}], "thresholds": [{"bond dissociation energy at 0 K": "HfCl(NH3) → Hf(NH3) + Cl", "eV": {"ωB97M-V": 5.62, "PBE0-D3(BJ)": 5.52, "r²SCAN-D4": 5.59, "B2GP-PLYP-D3(BJ)": 5.66, "CCSD(T)": 5.59}, "agreement": "They agree on its sign, and span 0.14 eV (2% of ωB97M-V's).", "of_which_eV": {"zero-point": -0.02, "spin–orbit": -0.05}}, {"dissociative ionisation": "e⁻ + HfCl(NH3) → Hf(NH3)⁺ + Cl + 2 e⁻", "eV": {"ωB97M-V": 10.81, "PBE0-D3(BJ)": 10.83, "r²SCAN-D4": 10.87, "B2GP-PLYP-D3(BJ)": 10.94, "CCSD(T)": 10.89}, "agreement": "They agree on its sign, and span 0.13 eV (1% of ωB97M-V's).", "of_which_eV": {"zero-point": 0.0, "spin–orbit": -0.06}}, {"dissociative ionisation": "e⁻ + HfCl(NH3) → Hf(NH3) + Cl⁺ + 2 e⁻", "eV": {"ωB97M-V": 18.61, "PBE0-D3(BJ)": 18.5, "r²SCAN-D4": 18.62, "B2GP-PLYP-D3(BJ)": 18.55, "CCSD(T)": 18.49}, "agreement": "They agree on its sign, and span 0.13 eV (1% of ωB97M-V's).", "of_which_eV": {"zero-point": -0.02, "spin–orbit": -0.02}}, {"dissociative attachment": "e⁻ + HfCl(NH3) → Hf(NH3) + Cl⁻", "eV": {"ωB97M-V": 2.03, "PBE0-D3(BJ)": 2.0, "r²SCAN-D4": 2.02, "B2GP-PLYP-D3(BJ)": 2.15, "CCSD(T)": 2.07}, "of_which_eV": {"zero-point": -0.02, "spin–orbit": -0.01}}, {"ion pair": "e⁻ + HfCl(NH3) → Hf(NH3)⁺ + Cl⁻ + e⁻", "eV": {"ωB97M-V": 7.22, "PBE0-D3(BJ)": 7.31, "r²SCAN-D4": 7.29, "B2GP-PLYP-D3(BJ)": 7.43, "CCSD(T)": 7.37}, "agreement": "They agree on its sign, and span 0.21 eV (3% of ωB97M-V's).", "of_which_eV": {"zero-point": 0.0, "spin–orbit": -0.02}}]}, {"parts": [{"species": "HfCl", "name": "hafnium monochloride", "spins": {"HfCl": "doublet", "HfCl⁺": "singlet", "HfCl⁻": "triplet"}, "in_ωB97M-V_eV": {"adiabatic ionisation energy": 6.98, "adiabatic electron affinity": 0.33}}, {"species": "NH3", "name": "ammonia", "spins": {"NH3": "singlet", "NH3⁺": "doublet"}, "in_ωB97M-V_eV": {"adiabatic ionisation energy": 10.12}, "notes": ["No form of NH3⁻ was found that holds its electron and lies less than 1 eV above NH3, in ωB97X-D3(BJ) and without zero-point energy."]}], "thresholds": [{"bond dissociation energy at 0 K": "HfCl(NH3) → HfCl + NH3", "eV": {"ωB97M-V": 1.06, "PBE0-D3(BJ)": 1.14, "r²SCAN-D4": 1.19, "B2GP-PLYP-D3(BJ)": 1.18, "CCSD(T)": 1.05}, "agreement": "They agree on its sign, and span 0.14 eV (13% of ωB97M-V's).", "of_which_eV": {"zero-point": -0.06, "spin–orbit": -0.07}}, {"dissociative ionisation": "e⁻ + HfCl(NH3) → HfCl⁺ + NH3 + 2 e⁻", "eV": {"ωB97M-V": 8.05, "PBE0-D3(BJ)": 8.06, "r²SCAN-D4": 8.02, "B2GP-PLYP-D3(BJ)": 8.15, "CCSD(T)": 8.12}, "agreement": "They agree on its sign, and span 0.13 eV (2% of ωB97M-V's).", "of_which_eV": {"zero-point": -0.06, "spin–orbit": 0.04}}, {"dissociative ionisation": "e⁻ + HfCl(NH3) → HfCl + NH3⁺ + 2 e⁻", "eV": {"ωB97M-V": 11.18, "PBE0-D3(BJ)": 11.16, "r²SCAN-D4": 11.12, "B2GP-PLYP-D3(BJ)": 11.23, "CCSD(T)": 11.19}, "agreement": "They agree on its sign, and span 0.11 eV (1% of ωB97M-V's).", "of_which_eV": {"zero-point": -0.11, "spin–orbit": -0.07}}, {"dissociative attachment": "e⁻ + HfCl(NH3) → HfCl⁻ + NH3", "eV": {"ωB97M-V": 0.74, "PBE0-D3(BJ)": 0.64, "r²SCAN-D4": 0.59, "B2GP-PLYP-D3(BJ)": 0.82, "CCSD(T)": 0.67}, "of_which_eV": {"zero-point": -0.07, "spin–orbit": 0.08}}, {"ion pair": "e⁻ + HfCl(NH3) → HfCl⁻ + NH3⁺ + e⁻", "eV": {"ωB97M-V": 10.85, "PBE0-D3(BJ)": 10.65, "r²SCAN-D4": 10.52, "B2GP-PLYP-D3(BJ)": 10.87, "CCSD(T)": 10.81}, "agreement": "They agree on its sign, and span 0.35 eV (3% of ωB97M-V's).", "of_which_eV": {"zero-point": -0.12, "spin–orbit": 0.08}}]}], "notes": ["In ωB97M-V the lowest dissociative ionisation here is e⁻ + HfCl(NH3) → HfCl⁺ + NH3 + 2 e⁻, at 8.05 eV. It's the lowest in the other methods too.", "In ωB97M-V the lowest dissociative attachment here is e⁻ + HfCl(NH3) → HfCl⁻ + NH3, at 0.74 eV. It's the lowest in the other methods too."]}, "structures": [{"species": "HfCl(NH3)", "spin": "doublet", "⟨S²⟩_in_ωB97M-V": 0.76, "spins_relaxed": ["doublet", "quartet"], "starts_relaxed": {"by the learned potential": 82, "by DFT": 12}, "in_ωB97X-D3(BJ)": {"parts": [{"part": "Hf", "count": 1, "Hirshfeld_charge_e": 0.02, "Hirshfeld_spin": 0.99}, {"part": "Cl", "count": 1, "distances_Å": {"Hf–Cl": 2.345}, "Hirshfeld_charge_e": -0.27, "Hirshfeld_spin": 0.01}, {"part": "NH3", "count": 1, "distances_Å": {"Hf–N": 2.326}, "Hirshfeld_charge_e": 0.25, "Hirshfeld_spin": 0.0}], "angles_degrees": {"Cl–Hf–N": [177]}, "zero_point_energy_eV": 1.026, "harmonic_wavenumbers_cm⁻¹": "17 55 339 364 410 420 1191 1613 1630 3421 3538 3549", "atoms_Å": "Hf 0.000 0.000 0.000; Cl -0.976 -1.024 1.870; N 0.856 0.997 -1.920; H 0.234 0.831 -2.711; H 1.774 0.613 -2.143; H 0.951 2.004 -1.786"}}, {"species": "HfCl(NH3)⁺", "spin": "singlet", "⟨S²⟩_in_ωB97M-V": 0.3, "spins_relaxed": ["singlet", "triplet"], "electronic_energies_of_other_low_spins_over_this_one_eV": {"triplet": {"ωB97M-V": 0.42, "PBE0-D3(BJ)": 0.17, "r²SCAN-D4": 0.11}}, "starts_relaxed": {"by the learned potential": 36, "by DFT": 10}, "in_ωB97X-D3(BJ)": {"parts": [{"part": "Hf", "count": 1, "Hirshfeld_charge_e": 0.71, "Hirshfeld_spin": 0.0}, {"part": "Cl", "count": 1, "distances_Å": {"Hf–Cl": 2.256}, "Hirshfeld_charge_e": -0.09, "Hirshfeld_spin": 0.0}, {"part": "NH3", "count": 1, "distances_Å": {"Hf–N": 2.319}, "Hirshfeld_charge_e": 0.38, "Hirshfeld_spin": 0.0}], "angles_degrees": {"Cl–Hf–N": [156]}, "zero_point_energy_eV": 1.059, "harmonic_wavenumbers_cm⁻¹": "38 44 365 431 555 564 1340 1640 1650 3425 3509 3525", "atoms_Å": "Hf 0.000 0.000 0.000; Cl -0.782 -0.694 1.999; N 0.728 1.555 -1.558; H 0.241 1.479 -2.455; H 1.726 1.466 -1.768; H 0.594 2.519 -1.249"}}, {"species": "HfCl(NH3)⁻", "spin": "triplet", "⟨S²⟩_in_ωB97M-V": 2.01, "spins_relaxed": ["singlet", "triplet", "quintet"], "electronic_energies_of_other_low_spins_over_this_one_eV": {"singlet": {"ωB97M-V": 0.02, "PBE0-D3(BJ)": 0.03, "r²SCAN-D4": 0.11, "B2GP-PLYP-D3(BJ)": 0.03, "note": "This is a mixture of spins (⟨S²⟩ is 1.00 in ωB97M-V), so the pure singlet's gap may differ much. It's probably about twice as large."}}, "starts_relaxed": {"by the learned potential": 54, "by DFT": 13}, "in_ωB97X-D3(BJ)": {"parts": [{"part": "Hf", "count": 1, "Hirshfeld_charge_e": -0.24, "Hirshfeld_spin": 1.24}, {"part": "Cl", "count": 1, "distances_Å": {"Hf–Cl": 2.383}, "Hirshfeld_charge_e": -0.34, "Hirshfeld_spin": 0.01}, {"part": "NH3", "count": 1, "distances_Å": {"Hf–N": 2.306}, "Hirshfeld_charge_e": -0.42, "Hirshfeld_spin": 0.75}], "angles_degrees": {"Cl–Hf–N": [178]}, "zero_point_energy_eV": 0.981, "harmonic_wavenumbers_cm⁻¹": "18 52 332 362 427 432 1257 1533 1552 3265 3298 3300", "atoms_Å": "Hf 0.000 0.000 0.000; Cl -0.972 -1.028 1.917; N 0.858 0.987 -1.899; H 0.280 0.859 -2.742; H 1.789 0.635 -2.165; H 0.981 2.006 -1.818"}}], "notes_on_the_results": {"doubts": ["In ωB97M-V, HfCl(NH3)⁺ is a mixture of spins (⟨S²⟩ is 0.30, against 0.00 for a pure singlet), and no energy is corrected for that.", "The singlet of HfCl(NH3)⁻ lies too close to its triplet to be sure of its spin.", "In the reference determinant of CCSD(T), Hf(NH3)⁺ is a mixture of spins (⟨S²⟩ is 1.07, against 0.75 for a pure doublet), which makes CCSD(T) and B2GP-PLYP-D3(BJ) less sure.", "In the reference determinant of B2GP-PLYP-D3(BJ), HfCl is a mixture of spins (⟨S²⟩ is 0.90, against 0.75 for a pure doublet), which makes B2GP-PLYP-D3(BJ) less sure.", "In ωB97M-V, HfCl⁺ is a mixture of spins (⟨S²⟩ is 0.39, against 0.00 for a pure singlet), and no energy is corrected for that.", "In ωB97M-V, HfCl(NH3)⁺ at the neutral's structure is a mixture of spins (⟨S²⟩ is 0.33, against 0.00 for a pure singlet), and no energy is corrected for that.", "HfCl(NH3)⁻ holds its electron so weakly that more diffuse functions might bind it markedly more."]}, "run_times": ["search over shapes, conformers and spins, with the learned potential OrbMol-v2, 2 runs (5 to 6 atoms): 33 s each on 4 vCPUs (AMD EPYC).", "ωB97X-D3(BJ) relaxations of a neutral species, with its vibrations, and its single points in four functionals and with spin–orbit coupling, and its ions at that structure, its Hartree–Fock orbitals and its dipole in small fields, in PySCF, 5 runs (1 to 6 atoms): 20 to 1,221 s each on 4 vCPUs (AMD EPYC).", "CCSD(T) in a quadruple-zeta basis, in PySCF, 6 runs (6 atoms): 187 to 582 s each on 8 vCPUs (AMD EPYC, Intel Xeon).", "search over the ions' shapes, conformers and spins, with the learned potential OrbMol-v2, 3 runs (4 to 6 atoms): 15 to 39 s each on 4 vCPUs (AMD EPYC).", "ωB97X-D3(BJ) relaxations of a cation, with its vibrations, and its single points in four functionals and with spin–orbit coupling, in PySCF, 5 runs (1 to 6 atoms): 14 to 528 s each on 4 vCPUs (AMD EPYC).", "ωB97X-D3(BJ) relaxations of an anion, with its vibrations, and its single points in four functionals and with spin–orbit coupling, in PySCF, 3 runs (1 to 6 atoms): 13 to 1,388 s each on 4 vCPUs (AMD EPYC).", "CCSD(T) in a quadruple-zeta basis, in PySCF, 10 runs (1 to 5 atoms): 6 to 240 s each on 4 vCPUs (AMD EPYC, Intel Xeon).", "ωB97X-D3(BJ) relaxations of an anion, in PySCF, 2 runs (4 to 5 atoms): 21 to 538 s each on 4 vCPUs (AMD EPYC).", "a repeat of two charges' ωB97M-V single points, for the orbital between them, in PySCF (6 atoms): 48 s on 4 vCPUs (Intel Xeon)."]}